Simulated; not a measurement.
{"formula": "Sr3MoN4", "space_group": "C2/c", "property": "orbital make-up of the electronic states", "method": {"name": "r²SCAN, with Löwdin's projections of the states", "program": "our DFT code", "known_error": "In our tests on 61 crystals, our DFT code and VASP agreed within 0.05 eV on a centre and 1 point on a share nine times in ten, but another choice of orbitals often changes a share by 10 to 60% of itself, and typically moves a centre by 0.1 eV, or by 0.3 for an early metal's d and 0.7 for a metal's p."}, "notes": ["Our DFT code projects the states on free atoms' orbitals, made orthogonal by Löwdin's method, and our own script averages over energy, so counts and shares are approximate.", "A shell's centre is the mean energy of the middle 80% of its filled states, over all its element's atoms, and its marks are the means around their 10% and 90% points. Its count includes its share of the bonds, so a formally empty shell has one too.", "What a shell has below the lowest energy that is counted, as in the 2s bands of N, O and F, is left out, so its count can be short.", "Energies are from the valence-band top, and states are counted down to −12 eV. A shell may have gaps between its marks, so its centre is a mean and needn't be a level. Weight in a distant band can pull a mark far out, and the centre too.", "The shares of the highest filled and the lowest empty state are means over any states that are degenerate with them. Those within 0.3 eV can differ, since a flatter band nearby can outweigh that state.", "The rest of the states lies in shells that aren't named, such as most elements' outer s, or in no orbital, as between the atoms. Most metals' empty p shells aren't projected on, so their neighbours' counts and shares take in part of that weight.", "The empty d shell of Sr is projected on for the shares, and not for the counts.", "The d shell of Sr is wide enough to take in part of the neighbours' states, so its weight in the filled states can be too high.", "The remaining notes are on the crystal's structure and ground state.", "The gap in r²SCAN is typically 20 to 30% too narrow, by our tests."], "structure": {"cell": {"a": 17.855, "b": 10.307, "c": 9.899, "beta": 98}, "sites": [["Sr", "4e", 0, 0.0136, 0.25], ["Sr", "8f", 0.0219, 0.3392, 0.588], ["Sr", "8f", 0.1537, 0.2344, 0.0998], ["Sr", "8f", 0.1773, 0.1279, 0.4542], ["Sr", "8f", 0.1859, 0.4651, 0.7983], ["Mo", "4e", 0, 0.3346, 0.25], ["Mo", "8f", 0.1758, 0.1479, 0.7882], ["N", "8f", 0.0505, 0.2224, 0.3776], ["N", "8f", 0.065, 0.4335, 0.1568], ["N", "8f", 0.0978, 0.2536, 0.8359], ["N", "8f", 0.1396, 0.0023, 0.6921], ["N", "8f", 0.2348, 0.2468, 0.684], ["N", "8f", 0.2396, 0.0947, 0.9432]], "relaxed_in": "r²SCAN", "starting_structure": "a measured one from the Crystallography Open Database"}, "values": {"filled_shells": {"Mo 4d": {"electrons_per_atom": 3.9, "centre_eV": -3.01, "lower_mark_eV": -3.4, "upper_mark_eV": -2.7}, "N 2p": {"electrons_per_atom": 4.4, "centre_eV": -1.48, "lower_mark_eV": -3.2, "upper_mark_eV": -0.2}}, "shares_within_0.3_eV_of_the_valence_band_top_percent": {"N 2p": 88, "Sr 4d": 9, "the rest": 3}, "shares_within_0.3_eV_of_the_conduction_band_bottom_percent": {"Sr 4d": 44, "Mo 4d": 20, "N 2p": 8, "the rest": 28}, "shares_of_the_highest_filled_state_percent": {"N 2p": 89, "Sr 4d": 7, "the rest": 4}, "shares_of_the_lowest_empty_state_percent": {"Sr 4d": 42, "Mo 4d": 17, "N 2p": 6, "the rest": 35}}, "ground_state": {"method": "r²SCAN", "program": "our DFT code", "energy_above_hull_meV_per_atom": 0, "magnetic_order": "none"}, "run_times": {"this_property": ["Our DFT code, r²SCAN single point with density of states, 2 runs (48 atoms, 3×3×3 k-mesh, 294-point k-mesh for the density of states): 3.9 to 4.3 min each on 16 vCPUs (AMD EPYC).", "Of these, the runs added for the analysis of the shells (methods run: r²SCAN) used 63 vCPU-minutes.", "Of these, the runs added for the analysis of the band edges (methods run: r²SCAN) used 69 vCPU-minutes.", "A calculation may also rest on runs that weren't added for it."]}}